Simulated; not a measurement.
{"formula": "CuInCrS4", "space_group": "Imma", "property": "magnetocrystalline anisotropy and orbital moments", "method": {"name": "r²SCAN with spin–orbit coupling, in the projected form, by second variation, summed by tetrahedra, without the spins' canting", "program": "dft", "known_error": "On 20 ferromagnetic metals in our tests, given their measured structures and orders, it had the measured easy direction for 16 and the anisotropy constant within a factor of two for 10, but another order can reverse its sign. r²SCAN has no unique form for spins that can tilt. On 60 random magnets with small cells, in the DFT code but with smearing, older PAW data and coarser k-meshes, the spin–orbit part in its multicollinear form, which we trust less, differed from the projected form's by a median of 21%, and had the other sign for 6."}, "notes": ["The anisotropy is for 0 K, and includes the dipolar energy. We haven't tested the orbital moments against measurements.", "An element's sites are numbered as they come in the structure.", "The remaining notes are on the crystal's structure and ground state.", "Without a U, r²SCAN can turn an insulating sulfide or selenide with moments into a metal, as r²SCAN did GaV₄S₈ in our tests, though most such metals had no gap in HSE06 either.", "r²SCAN can give a metal moments that are too large, or that the real one lacks, and can choose the wrong order."], "structure": {"cell": {"a": 7.102, "b": 7.281, "c": 10.278}, "sites": [["Cu", "4e", 0, 0.25, 0.6267], ["In", "4a", 0, 0, 0], ["Cr", "4c", 0.25, 0.25, 0.25], ["S", "8h", 0, 0.0207, 0.2524], ["S", "8i", 0.2444, 0.25, 0.484]], "relaxed_in": "r²SCAN", "starting_structure": "a calculated one from the Alexandria database"}, "values": {"anisotropy_constant_MJ_per_m3": 0.057, "anisotropy_energy_meV_per_magnetic_atom": 0.048, "easy_axis": "a", "hard_axis": "b", "direction_is_clear_of_the_k_point_error": true, "spin_magnetisation_T": 0.18, "orbital_moments_μB": {"spins along a": {"Cu": 0.034, "Cr": -0.017}, "spins along c": {"Cu": 0.028, "Cr": -0.018}}}, "ground_state": {"method": "r²SCAN", "program": "dft", "energy_above_hull_meV_per_atom": 69, "magnetic_order": "ferrimagnetic"}, "notes_on_the_results": {"notes": ["Spin–orbit coupling is added to the collinear state by second variation. In r²SCAN the spin moments within atomic spheres are Cu −0.28, Cr 2.70, S1 −0.12, S2 −0.14 μB.", "The easiest direction is a. Spins along c cost 0.048 meV per magnetic atom more, and along b, the hardest, 0.110. The barrier between the first two is K = 0.057 MJ/m³, to within about 0.008 from the k-points and how they are summed.", "In meV per magnetic atom, the energy along c less that along a is made of +0.0186 from spin–orbit coupling in second variation with smearing, +0.0005 from removing the smearing and +0.0285 from the dipolar fields between the atoms (without a sample's shape). Half the change in each element's spin–orbit energy is Cu +0.0441, In −0.0007, Cr −0.0352, S +0.0102. That splits what two elements cause together equally between them, and would add up to the first part if second order were exact.", "Orbital moments are means over a site's atoms, projected on orthogonalised (Löwdin) atomic orbitals, in second variation, and positive where parallel to the atom's spin.", "The anisotropy field 2|K|/M would be 0.80 T and the hardness 1.49, but no field, magnetic hardness or energy product is given as a value where μ₀M is under 0.2 T.", "The dipolar part is summed over the spin density of the run without spin–orbit coupling. It leaves out each atom's field on itself, taking an atom to be all the points that lie nearest to it. With touching spheres as the atoms, it would be +0.0286 meV per magnetic atom, in place of +0.0285.", "In its projected form, r²SCAN sees the spin density only along the direction that is being tested, so a tilt of the spins away from that direction has no exchange field. Symmetry lets the spins cant when they lie along some of these directions. The projected form leaves out the energy of that canting, which can exceed the whole anisotropy, and reverse its sign.", "The finest k-mesh has 1,440 points. The directions' energies are summed on it by tetrahedra, which have no smearing but converge more slowly with the k-mesh. The density, the spin and orbital moments and the elements' shares have a Gaussian smearing of 0.1 eV. The PAW data and the cutoff, of 528 eV, are the defaults of the DFT code."]}, "run_times": {"this_property": ["r²SCAN single point (14 atoms, 180 k-points, spin-polarised): 84 s on 4 vCPUs (Intel Xeon).", "NumPy and SciPy, dipolar sum over the spin density: 25 s on 4 vCPUs (Intel Xeon).", "r²SCAN single point with force-theorem magnetic anisotropy, continued from the converged state (14 atoms, 180 k-points, 1,440-point k-mesh for the non-self-consistent bands, spin-polarised): 11 min on 4 vCPUs (Intel Xeon).", "Together these used 51 vCPU-minutes."]}}